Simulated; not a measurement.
{"formula": "NiGaAtO6", "space_group": "P-31c", "property": "effective masses", "method": {"name": "r²SCAN+U without spin–orbit coupling or phonons, as the bare bands' conductivity masses, averaged over each edge's carriers at 300 K", "program": "The DFT code and BoltzTraP2 26.3.1"}, "notes": ["A carrier's mass is the harmonic mean over directions.", "The distance to the next band is the least at one k-point, among the states within 0.1 eV of the edge.", "Spin–orbit coupling on its heavy atoms can change the masses markedly.", "The moments are held in their order, which a real crystal may have lost at 300 K. Another order, even of nearly the same energy, can halve or double a heavy mass.", "These masses can depend strongly on the U, and with the same U two codes differed by a quarter in one of our tests. Real carriers in such a crystal may hop as small polarons, which are left out.", "Coordinates of k are in the reciprocal axes of the conventional cell.", "The remaining notes are on the crystal's structure and ground state.", "Nearly all the compounds of At from which the hull is built are copies of like elements' compounds, so a missing competing phase is likelier than usual.", "Spin–orbit coupling, left out unless a result names it, is strong in At. In our r²SCAN tests it raised four astatides' formation energies by 0.2 eV per At atom, lowered KAtF₄'s by as much, and narrowed the astatides' gaps by up to 0.9 eV.", "In our tests on oxides of divalent Mn or Ni, the gap in r²SCAN with a U was mostly too narrow, by up to 1.8 eV.", "r²SCAN+U can choose the wrong magnetic order, or give one to a crystal that really has none."], "caution": "Some of these results are doubtful; see the notes after them.", "values": {"electron_mass_mₑ": 0.35, "electron_masses_by_direction_mₑ": {"in the ab plane": 0.33, "along c": 0.37}, "electron_density_of_states_mass_mₑ": 0.33, "effective_density_of_conduction_states_at_300_K_per_cm3": 4.7e+18, "conduction_bottom_at": "Γ", "distance_to_the_next_conduction_band_of_its_spin_eV": 0.8, "hole_mass_mₑ": 3.3, "hole_masses_by_direction_mₑ": {"in the ab plane": 7.7, "along c": 1.6}, "hole_density_of_states_mass_mₑ": 7.2, "effective_density_of_valence_states_at_300_K_per_cm3": 4.9e+20, "valence_top_at": "near k = (0.67, −0.33, 0.3)", "distance_to_the_next_valence_band_of_its_spin_eV": 0.09}, "structure": {"cell": {"a": 5.131, "c": 8.904}, "sites": [["Ni", "2b", 0, 0, 0], ["Ga", "2c", "1/3", "2/3", 0.25], ["At", "2d", "2/3", "1/3", 0.25], ["O", "12i", -0.0033, 0.3453, 0.6291]], "relaxed_in": "r²SCAN+U (U = 2.4 eV on Ni)", "starting_structure": "a guess, made by putting other elements into another crystal's structure, with its cell estimated from like compounds, by learned potentials and a fit to DFT's volumes"}, "ground_state": {"method": "r²SCAN+U", "program": "dft", "energy_above_hull_meV_per_atom": 175, "magnetic_order": "antiferromagnetic"}, "notes_on_the_results": {"notes": ["The gap of these bands, 0.73 eV, is well under HSE06's, 1.80, but HSE06 can overstate the gaps of such compounds, so either may be the nearer."], "on_the_method": {"known_error": "We have no test on magnets or on bands as narrow as its holes', whose masses depend strongly on the functional and the U, and whose real carriers often hop as small polarons."}}, "run_times": {"this_property": ["r²SCAN+U single point with band energies, 6 runs (18 atoms, 320 k-points, spin-polarised): from 32 s (bands at 1 k-point) to 92 s (bands at 293 k-points) on 16 vCPUs (Intel Xeon), summing to 6.3 min.", "BoltzTraP2, band interpolation and Boltzmann transport (18 atoms, 14 bands, 372 irreducible k-points): 12 s on 4 vCPUs (AMD EPYC).", "Together these used 1.7 vCPU-hours."]}}